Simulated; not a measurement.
{"formula": "Ba(C2H2O4)(C2O4)·2H2O", "space_group": "C2/c", "property": "Seebeck coefficient against doping and temperature", "of": {"carriers": "electrons"}, "method": {"name": "Boltzmann equation at a constant relaxation time, on HSE06's bands with spin–orbit coupling, as our own script fitted them to its levels and r²SCAN's", "program": "The DFT code and BoltzTraP2 26.3.1", "known_error": "In our only tests with gaps over 1 eV in r²SCAN, on three oxides and TiCoSb, whose gaps reach 2.2 eV, it fell short of all 14 measured coefficients, typically by a third. Our checks add no k-points between the lines that a note describes, so a value can occasionally be off by several times what they show, above all where many bands cross near an edge, as in a supercell."}, "notes": ["Each mass is that of one parabolic band with as many electrons and the same conductivity or Seebeck coefficient.", "While one sign of carrier conducts, the coefficient depends on how the relaxation time changes with energy, and not on its length. The second set of values has scattering in proportion to the density of states, which in doped crystals missed measurements by more, nearly always falling short, and sometimes had the wrong sign.", "The highest power factor is sought among the dopings of 10¹⁷ to 10²¹ per cm³ that give the coefficient the carriers' own sign, and leave the Fermi level within 0.5 eV of the gap.", "Doping only moves the Fermi level in the static crystal's bands, which is crude at 10²¹ per cm³. Phonon drag and polarons are left out, and whether the crystal can be so doped or so heated isn't calculated.", "The remaining notes are on the crystal's structure and ground state.", "The gap in r²SCAN+rVV10 is typically 20 to 30% too narrow, by our tests."], "caution": "Some of these results are doubtful; see the notes after them.", "structure": {"cell": {"a": 14.295, "b": 5.323, "c": 12.261, "beta": 116.15}, "sites": [["Ba", "4e", 0, 0.1613, 0.25], ["H", "8f", 0.1076, 0.0841, 0.0452], ["H", "8f", 0.1901, 0.2655, 0.8137], ["H", "8f", 0.2324, 0.0814, 0.7489], ["C", "8f", 0.0239, 0.3875, 0.9818], ["C", "8f", 0.2341, 0.1619, 0.5391], ["O", "8f", 0.0111, 0.3575, 0.8776], ["O", "8f", 0.0772, 0.2418, 0.0737], ["O", "8f", 0.1372, 0.1195, 0.4971], ["O", "8f", 0.1881, 0.0896, 0.7901], ["O", "8f", 0.197, 0.4233, 0.3646]], "relaxed_in": "r²SCAN+rVV10", "starting_structure": "a calculated one from the Materials Project"}, "values": {"net_doping_per_cm3": [1e+18, 1e+19, 1e+20, 1e+21], "seebeck_coefficient_microvolt_per_K": {"300 K": [-775, -577, -378, -172], "600 K": [-790, -591, -392, -186], "900 K": [-793, -595, -396, -190]}, "seebeck_coefficient_with_scattering_by_density_of_states_microvolt_per_K": {"300 K": [-791, -593, -394, -187], "600 K": [-799, -600, -401, -195], "900 K": [-800, -602, -402, -196]}, "seebeck_coefficient_by_axis_microvolt_per_K": {"best conducting": {"300 K": [-775, -576, -377, -171], "600 K": [-787, -588, -389, -182], "900 K": [-790, -591, -392, -185]}, "second": {"300 K": [-774, -576, -380, -211], "600 K": [-853, -654, -456, -255], "900 K": [-847, -649, -450, -244]}, "third": {"300 K": [null, null, null, null], "600 K": [-816, -618, -419, -218], "900 K": [-825, -626, -428, -225]}}, "conductivity_over_relaxation_time_1e18_per_ohm_m_s": {"300 K": [0.0024, 0.024, 0.24, 2.2], "600 K": [0.0017, 0.017, 0.17, 1.6], "900 K": [0.0013, 0.013, 0.13, 1.2]}, "conductivity_over_relaxation_time_by_axis_1e18_per_ohm_m_s": {"best conducting": {"300 K": [0.0068, 0.068, 0.68, 6.5], "600 K": [0.0049, 0.049, 0.49, 4.5], "900 K": [0.0037, 0.037, 0.37, 3.4]}, "second": {"300 K": [0.00019, 0.0019, 0.019, 0.17], "600 K": [0.0002, 0.002, 0.02, 0.21], "900 K": [0.0002, 0.002, 0.02, 0.2]}, "third": {"300 K": [null, null, null, null], "600 K": [0.00011, 0.0011, 0.011, 0.1], "900 K": [9.3e-05, 0.00093, 0.0092, 0.089]}}, "fermi_level_above_the_conduction_band_bottom_eV": {"300 K": [-0.19, -0.13, -0.07, 0.0], "600 K": [-0.41, -0.29, -0.17, -0.04], "900 K": [-0.64, -0.46, -0.28, -0.09]}, "conductivity_mass_in_electron_masses": {"300 K": [12, 12, 12, 13], "600 K": [16, 16, 16, 17], "900 K": [21, 21, 21, 23]}, "seebeck_mass_in_electron_masses": {"300 K": [8.9, 8.8, 8.7, 7.5], "600 K": [5.0, 5.0, 4.9, 4.3], "900 K": [3.4, 3.4, 3.4, 2.9]}, "highest_power_factor_over_relaxation_time_1e10_W_per_m_K2_s": {"300 K": 6.8, "600 K": 5.7, "900 K": 4.4}, "doping_at_that_power_factor_per_cm3": {"300 K": 8e+20, "600 K": 9e+20, "900 K": 9e+20}, "seebeck_coefficient_at_that_power_factor_microvolt_per_K": {"300 K": -194, "600 K": -201, "900 K": -204}, "gap_of_these_bands_eV": 5.08}, "ground_state": {"method": "r²SCAN+rVV10", "program": "dft", "energy_above_hull_meV_per_atom": 49, "magnetic_order": "none"}, "notes_on_the_results": {"notes": ["The electrons are so heavy that they may hop rather than move in bands, which the calculation assumes.", "The bands are r²SCAN's, corrected by a fit to HSE06's own levels at 36 k-points. Near the edges the fit misses a point that is left out of it by about 1 meV, on average.", "The bands have a gap of 5.08 eV, against a gap of 3.76 eV in r²SCAN with spin–orbit coupling.", "Within 0.3 eV of their bottom, the conduction bands have minima at the zone-boundary point k = (0.5, 0.5, −0.5) (one valley) and at the zone-boundary point k = (0.5, 0.5, 0) (one valley, 0.01 eV higher). Here k is in the reciprocal axes of the conventional cell. Valleys with a barrier of under 15 meV between them count as one. Where two bands cross, the interpolation can make the crossing look like a valley.", "The sums count the calculated bands' states within 1.2 eV of the band edges, with BoltzTraP2's limit on the Fermi function's argument (fd._FD_XMAX) set to 60. For the second set, our script finds the mean squared velocity at each energy in bins of 0.005 meV, on up to eight randomly shifted k-meshes.", "BoltzTraP2 interpolated the bands from 490 k-points that symmetry leaves distinct, and misses further points near the edges by about 1 meV. The crystal's lattice planes lie up to 11.0 Å apart, so each k-point near a band edge was put on a line of 16 across the zone, at right angles to those planes. As a check, the sums were repeated with lines of half as many, and with a Fourier series that is smoother from one line to the next, each time with other random shifts. That changes the given tables of Seebeck coefficients and conductivities by 4% or less, with a coefficient's size taken as at least 86 μV/K and at most 500. The values along an axis are null wherever it conducts under 2% as well as the best, since the fit's errors of a few meV can exceed the bands' own dispersion along it.", "The values without an axis are for grains of all orientations side by side. In so low a symmetry the axes are the conductivity's principal ones, which are found anew at each doping and temperature. It can conduct under 5% as well along the second and along the third as it does at best, so the coefficient there is of little use."]}, "run_times": {"this_property": ["r²SCAN single point, 2 runs (42 atoms): 7 s (30 k-points) and 17 s (108 k-points) on 16 vCPUs (AMD EPYC).", "r²SCAN single point with band energies, 2 runs (42 atoms, 30 k-points): 10 s (bands at 12 k-points) and 20 s (bands at 64 k-points) on 16 vCPUs (AMD EPYC).", "r²SCAN+SOC single point with band energies, 3 runs (42 atoms, 30 k-points): from 30 s (bands at 6 k-points) to 60 s (bands at 40 k-points) on 16 vCPUs (Intel Xeon), summing to 2.4 min.", "Gaussian-process model of a hybrid's correction to the bands, 3 runs: 1 to 2 s each on 4 vCPUs (AMD EPYC), summing to 5 s.", "HSE06+SOC single point with band energies, 5 runs (42 atoms, 15 k-points, bands at 6 k-points, light settings): 2.1 to 3.1 min each on 32 vCPUs (Intel Xeon), summing to 13 min.", "r²SCAN+SOC single point with band energies, 6 runs (42 atoms, 30 k-points): from 53 s (bands at 77 k-points) to 3.0 min (bands at 76 k-points) on 16 vCPUs (Intel Xeon), summing to 13 min.", "BoltzTraP2, band interpolation and Boltzmann transport, 3 runs (42 atoms, 20 bands): from 34 s (250 irreducible k-points) to 47 s (490 irreducible k-points) on 4 vCPUs (AMD EPYC), summing to 2.1 min.", "BoltzTraP2, band interpolation and search for valleys (42 atoms, 20 bands, 35 irreducible k-points): 4 s on 4 vCPUs (AMD EPYC).", "Together these used 11 vCPU-hours."]}}